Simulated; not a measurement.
{"material": "amorphous Sc₀.₅Ti₀.₅O₁.₂₇N₀.₃₂ on monolayer WS₂", "family": "amorphous insulators on monolayer channels", "design": {"channel": "WS2", "host": "Ti", "guest": "Sc", "share": 0.5, "nitrogen": 0.2}, "what": "one periodic stack of amorphous Sc₀.₅Ti₀.₅O₁.₂₇N₀.₃₂ and monolayer WS₂, with two interfaces", "formula": "Sc23Ti23W12H8N15O62S24", "method": "A stack is periodic, with one perfect trigonal prismatic sheet of 12 formula units between the two faces of a film of the insulator. The film was melted and quenched alone by the learned potential PET-MAD, with every mass set to 25 u, and four hydrogens on each face, which extra anions balance (two H₂O in an oxide). Restraints kept it within 21 Å, the anions apart, and each hydrogen on an anion near its face. That potential, with D3's dispersion, laid the sheet on the film and set the stack's height. Then r²SCAN+rVV10 relaxed its atoms for up to about eight steps at Γ, and r²SCAN at one other k-point lined up the sheet and the film's middle by the potentials at their atoms. The insulator's edges are medians over 6 cells of the glass alone, which PET-MAD quenched and r²SCAN relaxed. They are from PBE0 with 1/ε∞ of exact exchange, in one snapshot of PET-MAD's zero-point and 300 K vibrations. The sheet is cut from the 2H crystal, as r²SCAN+rVV10 relaxes that. Its edges are the free sheet's in HSE06, each moved as spin–orbit coupling moves r²SCAN's. The code is our DFT code, but for the crystal, the spin–orbit shifts and the glass's ε∞, which are VASP's.", "check_against_measurements": {"summary": "This method failed its check, against 20 barriers for holes by photoemission on MoS₂ and WS₂ of one or more layers. A change of insulator was 1.31 eV off (root mean square), where 0.5 was allowed and predicting no change gives 1.28. The values were 1.0 eV off, and the worst, one each of TiO₂ and ZnO, 2.5 eV. Three changes of channel on silica were 0.95 eV off, against 0.57. Six conduction edges by internal photoemission were from 0.4 eV too low to 1.4 eV too high. These figures are from before hydrogen was tethered to the anions in the melt. The channel's gap, which the barrier for electrons subtracts, is unchecked, as are the density, the permittivity and the bonds.", "properties": {}}, "caveats": ["The barriers rest on the dipoles of the film's faces, which the potential and the assumed amount of hydrogen set, and the standard errors leave that out. The potential feels no long-range field, and nothing keeps a film unpolarised. So a stack's barriers are for the film's middle, between faces whose own can differ by 2 eV. An insulator that is grown on a sheet may meet it quite differently, and its screening of the sheet's gap isn't included.", "A stack has a gap if r²SCAN gives it over 0.3 eV at its one k-point. The others are averaged in, and the mean is unsound if they are the majority.", "By our own rule, a cell is partly crystallised if its cations' strongest Bragg peak is over half a perfect crystal's. Glassy ones have 0.15 to 0.4 of it, and some lie between.", "The hybrid's gaps of these glasses can miss those of real films by about 2 eV either way. Silica's is 9.9 eV against a measured 8.9 (Afanas'ev and Stesmans, 2000).", "The quick quench leaves defects in some films, such as molecules of water, or silicon with under four anions."], "this_stack": {"electron_barrier_ev": 0.388, "hole_barrier_ev": 1.532, "r2scan_gap_at_one_k_point_ev": 1.755}, "mean_of_all_stacks": {"electron_barrier_ev": 0.72, "hole_barrier_ev": 1.196, "percent_with_a_gap": 100.0}, "partly_crystallised": false, "strongest_bragg_peak_of_the_cations": 0.251, "closest_pair_across_without_hydrogen": {"atoms": "S–N", "angstrom": 2.82}, "hydrogens_on_no_anion": 0, "oxygens_with_two_or_more_hydrogens": 0, "quench_ps": 15.0, "structure_from_learned_potential": {"lattice_angstrom": [[10.97, 0.0, 0.0], [-5.485, 9.5, 0.0], [0.0, 0.0, 22.987]], "sites_fractional": [["W", 0.1753, 0.6816, 0.0651], ["S", 0.8419, 0.3485, 0.9968], ["S", 0.8413, 0.3475, 0.1328], ["W", 0.3409, 0.0142, 0.0641], ["S", 0.0085, 0.6807, 0.9968], ["S", 0.0085, 0.6819, 0.133], ["W", 0.1757, 0.182, 0.0647], ["S", 0.8416, 0.8486, 0.9966], ["S", 0.8425, 0.8489, 0.1327], ["W", 0.342, 0.5157, 0.0652], ["S", 0.0088, 0.1819, 0.9972], ["S", 0.0105, 0.1836, 0.132], ["W", 0.5073, 0.8474, 0.0649], ["S", 0.1755, 0.5154, 0.997], ["S", 0.1751, 0.5149, 0.1333], ["W", 0.5087, 0.3485, 0.0648], ["S", 0.1743, 0.015, 0.9964], ["S", 0.1739, 0.014, 0.1321], ["W", 0.6758, 0.6818, 0.065], ["S", 0.3433, 0.3493, 0.9975], ["S", 0.3419, 0.3491, 0.1328], ["W", 0.8433, 0.0151, 0.0649], ["S", 0.5088, 0.6813, 0.9972], ["S", 0.5092, 0.6827, 0.1331], ["W", 0.6741, 0.1827, 0.0648], ["S", 0.3418, 0.8473, 0.9964], ["S", 0.3422, 0.849, 0.1328], ["W", 0.8419, 0.5148, 0.0651], ["S", 0.508, 0.1819, 0.9962], ["S", 0.5054, 0.1808, 0.1314], ["W", 0.0077, 0.8473, 0.0645], ["S", 0.6758, 0.5151, 0.997], ["S", 0.6753, 0.5146, 0.1334], ["W", 0.0091, 0.3491, 0.0648], ["S", 0.6759, 0.0161, 0.9973], ["S", 0.6751, 0.0152, 0.1315], ["O", 0.0847, 0.8488, 0.6531], ["O", 0.9688, 0.9307, 0.4556], ["Ti", 0.7428, 0.4572, 0.6151], ["O", 0.343, 0.3553, 0.6866], ["O", 0.1845, 0.3835, 0.7618], ["O", 0.1358, 0.3555, 0.3397], ["N", 0.7921, 0.181, 0.3211], ["Ti", 0.1489, 0.5132, 0.3036], ["O", 0.4796, 0.0435, 0.3565], ["Ti", 0.6899, 0.8259, 0.7034], ["Sc", 0.4912, 0.1971, 0.4086], ["O", 0.5934, 0.3433, 0.5609], ["Ti", 0.6284, 0.9936, 0.3741], ["Sc", 0.613, 0.1109, 0.6699], ["Ti", 0.7069, 0.0524, 0.2547], ["O", 0.0479, 0.1197, 0.795], ["O", 0.6361, 0.2463, 0.7343], ["Ti", 0.7941, 0.9622, 0.5916], ["Ti", 0.9305, 0.3397, 0.5798], ["O", 0.9856, 0.5831, 0.4574], ["N", 0.0348, 0.151, 0.6735], ["O", 0.0179, 0.0657, 0.3335], ["Sc", 0.9909, 0.681, 0.375], ["Sc", 0.8195, 0.7579, 0.4969], ["Ti", 0.0376, 0.2938, 0.8283], ["Ti", 0.4859, 0.1434, 0.7867], ["Sc", 0.32, 0.83, 0.3427], ["O", 0.5936, 0.3957, 0.4393], ["O", 0.6003, 0.442, 0.6638], ["Ti", 0.186, 0.5704, 0.7656], ["N", 0.597, 0.9009, 0.3007], ["Ti", 0.3538, 0.9315, 0.5567], ["Ti", 0.0991, 0.6758, 0.5152], ["O", 0.4475, 0.2946, 0.7917], ["O", 0.8607, 0.1999, 0.7618], ["Sc", 0.8565, 0.3859, 0.7374], ["O", 0.3521, 0.6564, 0.8069], ["O", 0.6749, 0.7035, 0.3262], ["Sc", 0.253, 0.2225, 0.7587], ["N", 0.1688, 0.7297, 0.7376], ["O", 0.9625, 0.2735, 0.4294], ["Ti", 0.8754, 0.7539, 0.6436], ["O", 0.6907, 0.7474, 0.6263], ["O", 0.0447, 0.5683, 0.5835], ["O", 0.6606, 0.1777, 0.4403], ["O", 0.7799, 0.4883, 0.7917], ["N", 0.4851, 0.7997, 0.4004], ["Sc", 0.7817, 0.3488, 0.2854], ["O", 0.3388, 0.6548, 0.2906], ["O", 0.0501, 0.4768, 0.6931], ["O", 0.5659, 0.5779, 0.8385], ["Ti", 0.0986, 0.0404, 0.6389], ["O", 0.8106, 0.6257, 0.5662], ["N", 0.8784, 0.5943, 0.675], ["Sc", 0.4154, 0.2576, 0.6267], ["O", 0.3983, 0.0978, 0.4918], ["O", 0.2743, 0.6987, 0.5084], ["Sc", 0.1663, 0.3723, 0.6732], ["N", 0.9796, 0.8037, 0.3084], ["O", 0.5712, 0.1163, 0.8448], ["O", 0.3142, 0.5852, 0.6661], ["Sc", 0.1853, 0.0198, 0.4596], ["O", 0.142, 0.63, 0.3568], ["O", 0.2797, 0.7916, 0.615], ["O", 0.8827, 0.1467, 0.5622], ["Sc", 0.8534, 0.8606, 0.3635], ["N", 0.1957, 0.3503, 0.8766], ["O", 0.6901, 0.9795, 0.6544], ["Ti", 0.5384, 0.7102, 0.8105], ["O", 0.57, 0.3075, 0.3239], ["O", 0.942, 0.9219, 0.5849], ["Ti", 0.2758, 0.6168, 0.5899], ["N", 0.8009, 0.0095, 0.4005], ["Ti", 0.2298, 0.318, 0.5369], ["O", 0.1345, 0.1885, 0.4766], ["Sc", 0.5995, 0.4863, 0.7672], ["O", 0.4668, 0.0892, 0.6073], ["O", 0.2631, 0.0951, 0.6865], ["O", 0.8639, 0.043, 0.232], ["O", 0.301, 0.9419, 0.2782], ["O", 0.6079, 0.856, 0.8736], ["O", 0.0269, 0.4659, 0.8093], ["O", 0.2747, 0.0262, 0.79], ["O", 0.8281, 0.4729, 0.3581], ["N", 0.3152, 0.1806, 0.2602], ["O", 0.3442, 0.4326, 0.4763], ["N", 0.7915, 0.3103, 0.6358], ["Sc", 0.7167, 0.0605, 0.8398], ["O", 0.7025, 0.923, 0.7734], ["Sc", 0.9162, 0.0842, 0.4758], ["Sc", 0.4875, 0.5612, 0.6471], ["O", 0.1796, 0.8845, 0.392], ["O", 0.8941, 0.1904, 0.877], ["Ti", 0.9193, 0.0678, 0.7389], ["O", 0.444, 0.9928, 0.7259], ["N", 0.1434, 0.4006, 0.5785], ["O", 0.615, 0.6595, 0.4799], ["O", 0.8282, 0.347, 0.5209], ["O", 0.8209, 0.6862, 0.4133], ["O", 0.5148, 0.9491, 0.5285], ["N", 0.6217, 0.1657, 0.2376], ["Ti", 0.5027, 0.6986, 0.336], ["O", 0.7348, 0.9009, 0.5194], ["Ti", 0.4683, 0.1307, 0.2811], ["Sc", 0.5365, 0.4678, 0.5066], ["Sc", 0.5081, 0.7671, 0.4908], ["O", 0.4498, 0.6625, 0.5706], ["O", 0.2171, 0.1538, 0.5813], ["Ti", 0.9413, 0.1777, 0.3573], ["Ti", 0.0733, 0.6611, 0.6663], ["O", 0.4429, 0.5014, 0.3611], ["O", 0.162, 0.8658, 0.5227], ["Sc", 0.6477, 0.5189, 0.3669], ["Sc", 0.1645, 0.9995, 0.3188], ["Sc", 0.608, 0.1799, 0.5248], ["O", 0.2919, 0.1657, 0.3904], ["Ti", 0.2542, 0.9263, 0.7249], ["O", 0.4077, 0.4089, 0.5788], ["O", 0.9928, 0.4561, 0.262], ["Sc", 0.2733, 0.3412, 0.3975], ["N", 0.5659, 0.6493, 0.7321], ["Sc", 0.8462, 0.3678, 0.4317], ["N", 0.881, 0.8813, 0.7048], ["H", 0.9373, 0.0467, 0.2568], ["H", 0.2804, 0.1547, 0.2184], ["H", 0.9329, 0.7745, 0.2686], ["H", 0.3416, 0.2826, 0.2662], ["H", 0.5698, 0.8233, 0.912], ["H", 0.1882, 0.3086, 0.9165], ["H", 0.2964, 0.4257, 0.8684], ["H", 0.8472, 0.5535, 0.819]]}, "structure_after_r2scan": {"lattice_angstrom": [[10.97, 0.0, 0.0], [-5.485, 9.5, 0.0], [0.0, 0.0, 22.987]], "sites_fractional": [["W", 0.1862, 0.6941, 0.0614], ["S", 0.8529, 0.361, 0.993], ["S", 0.8517, 0.3602, 0.1297], ["W", 0.3528, 0.0273, 0.0602], ["S", 0.0194, 0.6934, 0.9929], ["S", 0.0195, 0.6943, 0.1296], ["W", 0.187, 0.1947, 0.0613], ["S", 0.8524, 0.8611, 0.9927], ["S", 0.8536, 0.8605, 0.1298], ["W", 0.3519, 0.5275, 0.0618], ["S", 0.0201, 0.1941, 0.9939], ["S", 0.0214, 0.1951, 0.1296], ["W", 0.5185, 0.8605, 0.0615], ["S", 0.1857, 0.5272, 0.993], ["S", 0.1857, 0.5276, 0.1302], ["W", 0.52, 0.3614, 0.0608], ["S", 0.1855, 0.0275, 0.9924], ["S", 0.1858, 0.0261, 0.1287], ["W", 0.687, 0.6946, 0.0615], ["S", 0.3542, 0.3622, 0.9936], ["S", 0.3537, 0.3615, 0.1297], ["W", 0.854, 0.0275, 0.0618], ["S", 0.5189, 0.693, 0.994], ["S", 0.5196, 0.6943, 0.1299], ["W", 0.6851, 0.195, 0.0612], ["S", 0.3527, 0.8598, 0.9925], ["S", 0.3526, 0.8615, 0.1296], ["W", 0.853, 0.5273, 0.0614], ["S", 0.5196, 0.1949, 0.992], ["S", 0.517, 0.1941, 0.128], ["W", 0.0186, 0.86, 0.0608], ["S", 0.6873, 0.5284, 0.9928], ["S", 0.6864, 0.5273, 0.1298], ["W", 0.0195, 0.3609, 0.0615], ["S", 0.6867, 0.0283, 0.9937], ["S", 0.6856, 0.0278, 0.1292], ["O", 0.0777, 0.8412, 0.6505], ["O", 0.9648, 0.9307, 0.4564], ["Ti", 0.7353, 0.4493, 0.6166], ["O", 0.3369, 0.3496, 0.6903], ["O", 0.1767, 0.3785, 0.7611], ["O", 0.1324, 0.3562, 0.3437], ["N", 0.7847, 0.1768, 0.3222], ["Ti", 0.1469, 0.5111, 0.3054], ["O", 0.4738, 0.0418, 0.3583], ["Ti", 0.6862, 0.822, 0.7042], ["Sc", 0.4887, 0.1963, 0.4098], ["O", 0.5838, 0.3295, 0.5656], ["Ti", 0.6261, 0.995, 0.376], ["Sc", 0.6081, 0.1056, 0.6727], ["Ti", 0.7003, 0.0511, 0.2553], ["O", 0.0409, 0.113, 0.7929], ["O", 0.6347, 0.2404, 0.7376], ["Ti", 0.7918, 0.9624, 0.5922], ["Ti", 0.9253, 0.3372, 0.5804], ["O", 0.9821, 0.5804, 0.4585], ["N", 0.019, 0.1449, 0.669], ["O", 0.0173, 0.0681, 0.335], ["Sc", 0.9913, 0.6815, 0.3753], ["Sc", 0.8163, 0.7564, 0.4977], ["Ti", 0.034, 0.2911, 0.8277], ["Ti", 0.4831, 0.1384, 0.7902], ["Sc", 0.3215, 0.8291, 0.3401], ["O", 0.6043, 0.393, 0.4439], ["O", 0.5955, 0.4347, 0.6678], ["Ti", 0.1823, 0.5672, 0.7652], ["N", 0.5851, 0.8984, 0.3005], ["Ti", 0.3499, 0.935, 0.5584], ["Ti", 0.1032, 0.6693, 0.5144], ["O", 0.4491, 0.2918, 0.7934], ["O", 0.861, 0.2008, 0.7635], ["Sc", 0.8537, 0.383, 0.7373], ["O", 0.3474, 0.6482, 0.807], ["O", 0.6749, 0.7044, 0.3286], ["Sc", 0.2517, 0.2277, 0.766], ["N", 0.1666, 0.7272, 0.7369], ["O", 0.9539, 0.273, 0.4309], ["Ti", 0.869, 0.7474, 0.6434], ["O", 0.685, 0.7426, 0.6288], ["O", 0.0368, 0.5595, 0.5823], ["O", 0.6553, 0.1681, 0.4413], ["O", 0.7838, 0.4906, 0.7916], ["N", 0.4855, 0.7992, 0.4011], ["Sc", 0.7802, 0.3485, 0.287], ["O", 0.3362, 0.6496, 0.2916], ["O", 0.0484, 0.4757, 0.6938], ["O", 0.558, 0.5684, 0.8395], ["Ti", 0.0895, 0.0335, 0.6402], ["O", 0.7872, 0.6126, 0.5668], ["N", 0.876, 0.5904, 0.6739], ["Sc", 0.4086, 0.2513, 0.6315], ["O", 0.3937, 0.0941, 0.4948], ["O", 0.2709, 0.6768, 0.5054], ["Sc", 0.1609, 0.3662, 0.6731], ["N", 0.9797, 0.8061, 0.3093], ["O", 0.5705, 0.1107, 0.8475], ["O", 0.3096, 0.5789, 0.6662], ["Sc", 0.1801, 0.0143, 0.4595], ["O", 0.1426, 0.6327, 0.3569], ["O", 0.2677, 0.779, 0.6113], ["O", 0.8751, 0.1443, 0.5612], ["Sc", 0.8541, 0.8626, 0.3653], ["N", 0.2042, 0.3299, 0.8688], ["O", 0.6853, 0.9755, 0.6549], ["Ti", 0.5335, 0.7023, 0.8116], ["O", 0.5684, 0.3056, 0.3274], ["O", 0.935, 0.9143, 0.5843], ["Ti", 0.2743, 0.6089, 0.5888], ["N", 0.7978, 0.0092, 0.4008], ["Ti", 0.2295, 0.3112, 0.5383], ["O", 0.1301, 0.187, 0.4782], ["Sc", 0.6006, 0.4831, 0.7683], ["O", 0.4573, 0.0824, 0.6122], ["O", 0.2466, 0.0867, 0.6922], ["O", 0.8594, 0.0449, 0.2323], ["O", 0.3014, 0.9449, 0.278], ["O", 0.6084, 0.853, 0.8721], ["O", 0.0264, 0.4629, 0.8112], ["O", 0.2727, 0.0217, 0.7964], ["O", 0.8267, 0.4733, 0.3593], ["N", 0.3167, 0.1858, 0.2624], ["O", 0.3503, 0.4227, 0.4789], ["N", 0.7881, 0.3042, 0.6382], ["Sc", 0.7169, 0.0576, 0.8403], ["O", 0.7019, 0.9256, 0.7719], ["Sc", 0.9115, 0.0847, 0.4763], ["Sc", 0.4832, 0.5561, 0.6486], ["O", 0.1756, 0.8845, 0.3925], ["O", 0.896, 0.1869, 0.8773], ["Ti", 0.913, 0.0648, 0.7372], ["O", 0.4377, 0.9912, 0.7285], ["N", 0.1409, 0.3954, 0.5787], ["O", 0.6119, 0.6542, 0.4792], ["O", 0.8182, 0.3445, 0.5232], ["O", 0.8217, 0.6865, 0.4147], ["O", 0.507, 0.9438, 0.5312], ["N", 0.6205, 0.1701, 0.2374], ["Ti", 0.5024, 0.6983, 0.3369], ["O", 0.7294, 0.8968, 0.5204], ["Ti", 0.4677, 0.132, 0.2826], ["Sc", 0.5428, 0.4653, 0.5112], ["Sc", 0.506, 0.7612, 0.4914], ["O", 0.4503, 0.6576, 0.5719], ["O", 0.214, 0.1474, 0.584], ["Ti", 0.9375, 0.1785, 0.3581], ["Ti", 0.0735, 0.6612, 0.6642], ["O", 0.4436, 0.4996, 0.364], ["O", 0.1601, 0.8585, 0.5214], ["Sc", 0.6476, 0.5203, 0.3709], ["Sc", 0.1635, 0.0017, 0.3196], ["Sc", 0.6037, 0.1727, 0.5252], ["O", 0.2904, 0.1646, 0.3925], ["Ti", 0.2481, 0.9259, 0.7303], ["O", 0.4057, 0.4036, 0.5825], ["O", 0.9901, 0.4519, 0.2637], ["Sc", 0.2723, 0.3401, 0.3992], ["N", 0.5647, 0.6458, 0.7339], ["Sc", 0.8376, 0.3677, 0.4335], ["N", 0.8786, 0.877, 0.7051], ["H", 0.9336, 0.0492, 0.2566], ["H", 0.2783, 0.1611, 0.2211], ["H", 0.9267, 0.7742, 0.2708], ["H", 0.3452, 0.2883, 0.2689], ["H", 0.5703, 0.8213, 0.9106], ["H", 0.1981, 0.2789, 0.9064], ["H", 0.3011, 0.4169, 0.8653], ["H", 0.852, 0.5526, 0.8196]]}, "definitions": "The barrier for holes is the channel's valence edge less the insulator's, and that for electrons is the insulator's conduction edge less the channel's. By our own rule, the glass's valence edge passes over one filled level for every 20 anions, which in oxides usually puts it 0.2 to 0.7 eV under the highest, and with nitrogen can put it further. Its conduction edge passes over up to as many empty levels that are spread over fewer than ten atoms.", "run_times": ["r²SCAN and HSE06 on the channel in our DFT code, 2 runs (3 to 12 atoms): 22 to 28 s each on 16 vCPUs (AMD EPYC, Intel Xeon).", "melt, quench and vibrations of the glass with PET-MAD, 6 runs (109 atoms): 969 to 2,517 s each on 4 vCPUs (AMD EPYC, Intel Xeon).", "r²SCAN relaxation of the glass in our DFT code, 6 runs (109 atoms): 212 to 484 s each on 16 vCPUs (AMD EPYC).", "levels of the glass in our DFT code, once with HSE06 and twice with dielectric-dependent PBE0, 6 runs (109 atoms): 294 to 658 s each on 16 vCPUs (AMD EPYC, Intel Xeon).", "melt and quench of the film with PET-MAD, 16 runs (131 atoms): 797 to 1,098 s each on 4 vCPUs (Intel Xeon).", "relaxation of the sheet on the film with PET-MAD and D3, 16 runs (167 atoms): 340 to 648 s each on 4 vCPUs (AMD EPYC, Intel Xeon).", "r²SCAN+rVV10 relaxation of the stack in our DFT code, 16 runs (167 atoms): 54 to 185 s each on 16 vCPUs (AMD EPYC, Intel Xeon)."]}